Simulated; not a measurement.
{"formula": "YTi0.25V0.75O3", "space_group": "Pnma", "property": "random alloy", "of": {"alloy": "YTi1-xVxO3", "x": 0.75}, "method": {"name": "r²SCAN+U (U = 1.4 eV on Ti and 1 eV on V) on a special quasirandom cell of 80 atoms, at 0 K and without the entropy of mixing; the gap is HSE06's without spin–orbit coupling, from that cell's highest filled level to its lowest empty one", "program": "The DFT code, and icet 4.0 for the arrangement", "known_error": "In our tests on seven magnetic oxides of Ti or V, HSE06's gap was 0.9 to 2.2 eV wider than the measured one."}, "notes": ["The gap is that of one small arrangement, whose outermost levels may lie on a few atoms, so it can differ in a larger cell.", "In our tests two codes' mixing energies differed by up to 1.3 meV per atom, which here would be 0.03 eV in the interaction parameter.", "HSE06 can hold up the moments of an open d shell, and open a false gap in a compound that is really a metal, or make a real gap far too wide.", "r²SCAN+U can choose the wrong magnetic order for an end member, or give one to a crystal that really has none.", "The cell holds only 4 Ti atoms, so it is a rough stand-in for a random alloy.", "The distances are means over each shared site's 6 nearest atoms.", "The formation energy is relative to hcp Y (ferromagnetic in r²SCAN, unlike the real metal; the moments lower that metal by about 40 meV per Y atom), Ti's fitted energy, V's fitted energy and O₂'s fitted energy."], "caution": "Some of these results are doubtful; see the notes after them.", "values": {"band_gap_eV": 1.25, "mixing_energy_meV_per_atom": -6.8, "interaction_parameter_eV_per_shared_site": -0.182, "formation_energy_eV_per_atom": -3.371, "net_spin_moment_μB_per_atom": 0.35, "mean_sizes_of_spin_moments_in_atomic_spheres_μB": {"Ti": 0.11, "V": 1.7}, "density_g_per_cm3": 5.47, "volume_Å3_per_atom": 11.36, "volume_above_vegards_law_percent": 0.0, "mean_nearest_neighbour_distances_Å": {"Ti–O": 1.97, "V–O": 2.04}}, "structure": {"cell": {"a": 5.65, "b": 7.597, "c": 5.295}, "sites": [["Y", "4c", 0.0698, 0.25, 0.4809], [{"Ti": 0.25, "V": 0.75}, "4a", 0, 0, 0], ["O", "4c", 0.4569, 0.25, 0.6146], ["O", "8d", 0.1948, 0.5579, 0.6893]], "relaxed_in": "r²SCAN+U", "starting_structure": "one between the relaxed YTiO3 and YVO3, both begun in the structure of YTiO3, which is a measured one from the Crystallography Open Database"}, "ground_state": {"method": "r²SCAN+U", "program": "dft", "energy_above_hull_meV_per_atom": 6}, "notes_on_the_results": {"notes": ["Among measured and predicted phases the hull is of YVO3 (Pnma) and Y2TiVO6 (P2_1/c), and lies 13 meV per atom below the end members in this structure, from which the mixing energy is taken.", "The cell's spins were started in the ferromagnetic order that was found for YVO3, but any on Ti as they lie in YTiO3, with its ions' orbitals filled as in the end members. No other start was tried, so a lower state may exist, and a real alloy's spins may be disordered. The mixing energy is taken from each end member's own lowest state, which for YTiO3 is ferromagnetic.", "A U can give moments to a compound with one d electron that really has none, as it does the metal SrVO₃, and VO₂, whose ions really pair. An end member here has similarly small moments, so the alloy's values may share that doubt.", "The structure is the supercell's average, in YTiO3's symmetry, and the atoms lie up to 0.11 Å from its sites. A learned potential took the relaxation's first steps, and DFT finished it."]}, "run_times": {"this_property": ["r²SCAN+U single point, 13 runs (spin-polarised): from 8 s (20 atoms, 36 k-points) to 36 s (20 atoms, 180 k-points) on 16 vCPUs, summing to 4.3 min.", "r²SCAN+U single point, 18 runs: from 7 s (20 atoms, 24 k-points, spin-polarised, light settings) to 7.1 min (40 atoms, 100 k-points, spin-polarised) on 4 vCPUs, summing to 15 min.", "r²SCAN+U search for the lowest filling of the orbitals, 4 runs (20 atoms, 18 k-points, spin-polarised, light settings): 13 s to 11 min each on 4 vCPUs, summing to 13 min.", "r²SCAN+U relaxation (20 atoms, 90 k-points, spin-polarised, 8 steps): 5 s on one H100 GPU.", "r²SCAN+U single point with band energies, 2 runs (20 atoms, 200 k-points, spin-polarised): 33 s (bands at 15 k-points) and 73 s (bands at 72 k-points) on 4 vCPUs.", "r²SCAN+U single point with band energies (20 atoms, 200 k-points, bands at 10 k-points, spin-polarised): 16 s on 16 vCPUs (Intel Xeon).", "The learned potential PET-OMat, first guess at the structure, which DFT may not use (20 atoms): 10 s on 4 vCPUs (AMD EPYC).", "r²SCAN+U single point, 10 runs (20 atoms): from 12 s (90 k-points, light settings) to 48 s (36 k-points, spin-polarised) on 4 vCPUs (AMD EPYC), summing to 5.9 min.", "r²SCAN+U single point, 24 runs (spin-polarised): from 15 s (20 atoms, 90 k-points, light settings) to 7.8 min (80 atoms, 48 k-points) on 16 vCPUs (AMD EPYC), summing to 27 min.", "r²SCAN+U relaxation, 4 runs (spin-polarised): from 29 s (20 atoms, 90 k-points, 4 steps) to 9.1 min (80 atoms, 3×3×3 k-mesh, 7 steps) on 16 vCPUs (AMD EPYC), summing to 11 min.", "r²SCAN+U single point with band energies, 4 runs (spin-polarised): from 15 s (20 atoms, 200 k-points, bands at 24 k-points) to 14 min (80 atoms, 48 k-points, bands at 121 k-points) on 16 vCPUs (AMD EPYC), summing to 26 min.", "The learned potential PET-OMat, relaxations of the shaken end members, with the choice of their supercell (80 atoms): 42 s on 4 vCPUs (AMD EPYC).", "icet and the learned potential PET-OMat, search for a special quasirandom structure, and its relaxation to start DFT from (80 atoms): 66 s on 4 vCPUs (AMD EPYC).", "HSE06 single point with band energies (80 atoms, 8 k-points, bands at 2 k-points, spin-polarised): 7.8 min on 32 vCPUs (AMD EPYC).", "Together these used 25 vCPU-hours and 5 s of an H100.", "Its runs, timed or not, include those on its pure end members."]}}